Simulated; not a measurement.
{"formula": "Sc2ZnGa2", "space_group": "P4/mbm", "property": "orbital make-up of the electronic states", "method": {"name": "r²SCAN, with Löwdin's projections of the states", "program": "our DFT code", "known_error": "In our tests on 61 crystals, our DFT code and VASP agreed within 0.05 eV on a centre and 1 point on a share nine times in ten, but another choice of orbitals often changes a share by 10 to 60% of itself, and typically moves a centre by 0.1 eV, or by 0.3 for an early metal's d and 0.7 for a metal's p."}, "notes": ["Our DFT code projects the states on free atoms' orbitals, made orthogonal by Löwdin's method, and our own script averages over energy, so counts and shares are approximate.", "A shell's centre is the mean energy of the middle 80% of its filled states, over all its element's atoms, and its marks are the means around their 10% and 90% points. Its count includes its share of the bonds, so a formally empty shell has one too.", "In our tests against measurement (in arXiv:1505.05245 and arXiv:2007.11150), r²SCAN put the d states of Zn and Cd 1.6 to 3.2 eV too high.", "Energies are from the Fermi level, and states are counted down to −17 eV. A shell may have gaps between its marks, so its centre is a mean and needn't be a level. Weight in a distant band can pull a mark far out, and the centre too.", "Densities of states are of both spins, and are converged to about 5%, except beside narrow peaks and in dips. Those at the Fermi level are averaged over about 0.1 eV, so beside a steep edge they take in its tail.", "The rest of the states lies in shells that aren't named, such as most elements' outer s, or in no orbital, as between the atoms. Most metals' empty p shells aren't projected on, so their neighbours' counts and shares take in part of that weight.", "The d shell of Sc is wide enough to take in part of the neighbours' states, so its weight in the filled states and at the Fermi level can be too high."], "values": {"filled_shells": {"Sc 3d": {"electrons_per_atom": 1.9, "centre_eV": -1.48, "lower_mark_eV": -5.3, "upper_mark_eV": -0.3}, "Zn 3d": {"electrons_per_atom": 9.9, "centre_eV": -7.37, "lower_mark_eV": -7.7, "upper_mark_eV": -7.1}, "Ga 4s": {"electrons_per_atom": 1.2, "centre_eV": -6.68, "lower_mark_eV": -9.0, "upper_mark_eV": -2.8}, "Ga 4p": {"electrons_per_atom": 2.8, "centre_eV": -2.62, "lower_mark_eV": -6.7, "upper_mark_eV": -0.8}}, "states_at_the_fermi_level_per_eV_per_atom": 0.43, "mean_states_per_eV_per_atom_in_ranges_from_the_fermi_level": {"−1.5 to 0 eV": 0.65, "−0.3 to 0 eV": 0.41, "0 to 0.3 eV": 0.43, "0 to 1.5 eV": 0.46}, "shares_at_the_fermi_level_percent": {"Sc 3d": 63, "Ga 4p": 24, "Ga 4s": 2, "Zn 3d": 1, "the rest": 10}, "states_at_the_fermi_level_per_eV_per_atom_of_its_element": {"Sc 3d": 0.68, "Zn 3d": 0.015, "Ga 4s": 0.025, "Ga 4p": 0.26}}, "structure": {"cell": {"a": 6.583, "c": 4.224}, "sites": [["Sc", "4g", 0.1686, 0.6686, 0], ["Zn", "2b", 0, 0, 0.5], ["Ga", "4h", 0.3643, 0.8643, 0.5]], "relaxed_in": "r²SCAN", "starting_structure": "a calculated one from the Open Quantum Materials Database"}, "ground_state": {"method": "r²SCAN", "program": "our DFT code", "energy_above_hull_meV_per_atom": 44, "magnetic_order": "none"}, "notes_on_the_results": {"notes": ["Within 1.5 eV of the Fermi level the density of states, per eV and atom and averaged over about 0.1 eV, is highest (0.83) at −1.35 eV. It stays above half of that from −1.88 to −0.18 eV, which reaches beyond those 1.5 eV. Within 1.5 eV of the Fermi level it is lowest (0.32) at +0.70 eV."]}, "run_times": {"this_property": ["Our DFT code, r²SCAN single point with density of states (10 atoms, 324 k-points, 1,600-point k-mesh for the density of states): 19 s on 16 vCPUs (AMD EPYC)."]}}